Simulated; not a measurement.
{"formula": "CsK(ClO4)2", "space_group": "R-3m", "property": "Seebeck coefficient against doping and temperature", "of": {"carriers": "electrons"}, "method": {"name": "Boltzmann equation at a constant relaxation time, on r²SCAN's bands with spin–orbit coupling", "program": "The DFT code and BoltzTraP2 26.3.1", "known_error": "In our only tests with gaps over 1 eV in r²SCAN, on three oxides and TiCoSb, whose gaps reach 2.2 eV, it fell short of all 14 measured coefficients, typically by a third."}, "notes": ["BoltzTraP2 interpolated the bands from 62 k-points that symmetry leaves distinct, and misses further points near the edges by about 1 meV.", "Each mass is that of one parabolic band with as many electrons and the same conductivity or Seebeck coefficient.", "The values without an axis are for grains of all orientations side by side.", "While one sign of carrier conducts, the coefficient depends on how the relaxation time changes with energy, and not on its length. The second set of values has scattering in proportion to the density of states, which in doped crystals missed measurements by more, nearly always falling short, and sometimes had the wrong sign.", "The highest power factor is sought among the dopings of 10¹⁷ to 10²¹ per cm³ that give the coefficient the carriers' own sign, and leave the Fermi level within 0.5 eV of the gap.", "Doping only moves the Fermi level in the static crystal's bands, which is crude at 10²¹ per cm³. Phonon drag and polarons are left out, and whether the crystal can be so doped or so heated isn't calculated.", "The remaining notes are on the crystal's structure and ground state.", "The gap in r²SCAN is typically 20 to 30% too narrow, by our tests."], "caution": "Some of these results are doubtful; see the notes after them.", "values": {"net_doping_per_cm3": [1e+18, 1e+19, 1e+20, 1e+21], "seebeck_coefficient_microvolt_per_K": {"300 K": [-420, -228, -77, null], "600 K": [-511, -315, -137, null], "900 K": [-564, -367, -180, null]}, "seebeck_coefficient_with_scattering_by_density_of_states_microvolt_per_K": {"300 K": [-371, -184, -50, null], "600 K": [-461, -267, -97, null], "900 K": [-513, -316, -134, null]}, "seebeck_coefficient_by_axis_microvolt_per_K": {"a": {"300 K": [-421, -229, -77, null], "600 K": [-511, -315, -138, null], "900 K": [-565, -368, -182, null]}, "c": {"300 K": [-420, -228, -76, null], "600 K": [-509, -313, -135, null], "900 K": [-561, -364, -177, null]}}, "conductivity_over_relaxation_time_1e18_per_ohm_m_s": {"300 K": [0.049, 0.49, 4.7, null], "600 K": [0.047, 0.47, 4.6, null], "900 K": [0.046, 0.45, 4.4, null]}, "conductivity_over_relaxation_time_by_axis_1e18_per_ohm_m_s": {"a": {"300 K": [0.049, 0.49, 4.7, null], "600 K": [0.048, 0.48, 4.6, null], "900 K": [0.046, 0.46, 4.5, null]}, "c": {"300 K": [0.048, 0.48, 4.6, null], "600 K": [0.046, 0.46, 4.4, null], "900 K": [0.044, 0.44, 4.2, null]}}, "fermi_level_above_the_conduction_band_bottom_eV": {"300 K": [-0.06, 0.01, 0.13, null], "600 K": [-0.18, -0.05, 0.11, null], "900 K": [-0.32, -0.13, 0.08, null]}, "conductivity_mass_in_electron_masses": {"300 K": [0.58, 0.58, 0.6, null], "600 K": [0.6, 0.6, 0.62, null], "900 K": [0.62, 0.62, 0.64, null]}, "seebeck_mass_in_electron_masses": {"300 K": [0.57, 0.57, 0.57, null], "600 K": [0.57, 0.57, 0.58, null], "900 K": [0.58, 0.58, 0.58, null]}, "highest_power_factor_over_relaxation_time_1e10_W_per_m_K2_s": {"300 K": 3.1, "600 K": 8.5, "900 K": 15}, "doping_at_that_power_factor_per_cm3": {"300 K": 4e+19, "600 K": 1e+20, "900 K": 2e+20}, "seebeck_coefficient_at_that_power_factor_microvolt_per_K": {"300 K": -130, "600 K": -137, "900 K": -138}, "gap_of_these_bands_eV": 6.67}, "structure": {"cell": {"a": 5.724, "c": 21.769}, "sites": [["Cs", "3a", 0, 0, 0], ["K", "3b", 0, 0, 0.5], ["Cl", "6c", 0, 0, 0.2342], ["O", "6c", 0, 0, 0.1678], ["O", "18h", 0.1377, 0.8623, 0.2569]], "relaxed_in": "r²SCAN", "starting_structure": "a calculated one from the Materials Project"}, "ground_state": {"method": "r²SCAN", "program": "dft", "energy_above_hull_meV_per_atom": 21, "magnetic_order": "none"}, "notes_on_the_results": {"notes": ["The bands have a gap of 6.67 eV, against a gap of 6.68 eV without spin–orbit coupling.", "Within 0.3 eV of their bottom, the conduction bands have minima at Γ (one valley).", "A null Seebeck coefficient at one doping is where the Fermi level would lie over 0.5 eV beyond the gap, which wasn't calculated."]}, "run_times": {"this_property": ["r²SCAN+SOC single point with band energies, 3 runs (12 atoms, 4×4×4 k-mesh): from 7 s (bands at 12 k-points) to 20 s (bands at 46 k-points) on 16 vCPUs (AMD EPYC), summing to 36 s.", "BoltzTraP2, band interpolation and Boltzmann transport (12 atoms, 8 bands, 62 irreducible k-points): 4 s on 4 vCPUs (AMD EPYC).", "BoltzTraP2, band interpolation and search for valleys (12 atoms, 8 bands, 62 irreducible k-points): 3 s on 4 vCPUs (AMD EPYC).", "Together these used 10 vCPU-minutes."]}}